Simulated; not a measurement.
{"step": "(Cp)* → cyclo[CCHCHCHCH]* + H*", "abbreviations": {"Cp": "cyclopentadienyl, C5H5"}, "face": "C54-TiSi₂(111)", "about": "Part of a network of reactions for the thermal atomic layer deposition of TiSi2 on itself. The slab was cut from the crystal at rev-vdW-DF2's lattice (a = 4.805, b = 8.267, c = 8.541 Å), and is 6.9 Å thick, with its lowest 42% of atoms held and Si outermost. In rev-vdW-DF2 it had the lowest surface energy of 26 endings of 9 low-index faces that aren't polar, each in its smallest cell, at chemical potentials midway between those of the film's equilibria with its two neighbouring solids. In rev-vdW-DF2's tests of this slab with Cl, CO and an adatom, a finer k-mesh than the energies' moved an energy of adsorption by up to 0.01 eV (1.1%), a wider cell (where the site was the same) by 0.006 eV (0.5%), and more held layers by 0.04 eV (3.5%), where the percentages are of those energies' mean size. The film is taken to be this form of the crystal, though it may grow in another, or be amorphous.", "method": "Plane-wave PAW DFT in our DFT code. rev-vdW-DF2 made the structures and vibrations, from starts that learned potentials proposed, and r²SCAN+rVV10, optB88-vdW and RPBE are single points on those structures. optB88-vdW is close kin to rev-vdW-DF2, so their agreement shows little, and RPBE has no dispersion, so it binds large fragments too weakly. A star marks what is adsorbed. Each fragment is alone in its cell on a clean face, where a film that grows is crowded and rough. Energies are electronic, with no zero-point energy unless they say so. The slab is Ti24Si48, with its lowest 30 atoms held, in a cell of 1.36 nm² by 25 Å, with a dipole correction. Its k-mesh is 2×2 shifted for structures and 3×3 for energies, which are extrapolated from a Gaussian smearing of 0.2 eV. Each energy had a search for lower electronic states. rev-vdW-DF2's also tested for a magnet, and the other methods have spin only where it found one. Wavenumbers are with the slab held still, so by the reduced mass the stretch of a bond to one of its atoms is too low, by up to about half where that atom is much the lighter. Reactants and products are each at their lowest found, and apart, from runs that aren't among those timed here. Atoms count as bonded within 1.22 times the sum of their covalent radii plus 0.1 Å, and hollows of different stacking aren't told apart.", "search": "The learned potential PET-MAD began 18 scans and 40 guesses with the bonds half made, and refined the lowest, which it also tried at 24 other places. Another learned potential climbed from 32 copies of the lowest tops. DFT tried 4 of the lowest paths, and a lower one may exist. Moves between sites and conformers are taken to be faster than the step. One calculator jumped between all these structures, which is the likely cause of any warning on its trajectory's energy.", "known_errors": ["Against 15 barriers of small molecules on Ru, Rh, Ir and NiAl, derived from measurements (three are those of functionals that match molecular beams, one of them RPBE), the mean absolute error was 0.41 eV (46% of the mean size) in rev-vdW-DF2, 0.50 (55%) in r²SCAN+rVV10, 0.35 (39%) in optB88-vdW and 0.16 (18%) in RPBE. On average rev-vdW-DF2 put the 7 from the gas 0.56 eV (77%) too low, the 5 splittings on the surface 0.29 eV (31%) too low and the 3 recombinations 0.28 eV (22%) too high. In rev-vdW-DF2, 29 differences between them of over 0.2 eV (0.87 on average) were 58% off, and 86% had the right sign. So rev-vdW-DF2 missed our pass mark (0.2 eV and 25%, with differences under 50% off and 85% right in sign). RPBE met it. Trends between faces are barely tested. No measured case had a halogen, a precursor or a large ligand, or was on Mo or a silicide.", "A random 162 steps were searched again on PET-MAD alone, about three times as hard and from another seed. In rev-vdW-DF2 its top was over 0.1 eV lower (about 14% of a typical barrier) in 24, and that much higher in 11. Only 10 of the lower ones were converged saddles that lead to the products, and those were at most 0.5 eV lower.", "As a test of the program alone, VASP made r²SCAN+rVV10 single points on the same structures for 1099 steps of smaller fragments without spin. Its barriers differed from our DFT code's by a mean 0.004 eV (0.6% of their mean size), and by at most 0.03."], "outcome": "The top is a saddle that was converged on DFT's forces, with a negative curvature along its mode. DFT relaxations from its two sides gave the structures before and after it. Those could stop at 0.05 eV/Å, so either may be a shelf and no true minimum.", "top_above_the_reactants_eV": {"rev-vdW-DF2": 1.07, "r²SCAN+rVV10": 1.08, "optB88-vdW": 1.21, "RPBE": 1.05, "range": "0.16 eV, 15% of their mean size (0.14 eV without RPBE)"}, "reaction_energy_eV": {"rev-vdW-DF2": 0.05, "r²SCAN+rVV10": 0.1, "optB88-vdW": 0.19, "RPBE": 0.45, "range": "0.40 eV, 203% of their mean size (0.14 eV without RPBE)", "signs": "agree"}, "rates": {"about": "By transition-state theory, at kT/h over the highest in free energy of the top and the two sides, with no tunnelling, diffusion or count of equivalent paths. Where two fragments meet, a constant is per site, and is to be multiplied by both coverages. The adsorbate's atoms vibrate harmonically on a rigid slab, with imaginary modes and those under 50 cm⁻¹ raised to that, which understates the entropy of what is loosely bound.", "°C": [200, 300, 400], "forward": {"rev-vdW-DF2_zero_point_change_to_the_top_eV": -0.21, "rev-vdW-DF2_prefactor_over_the_top_at_300_°C_per_s": "2.0e+13", "log10_rate_constant_per_s": {"rev-vdW-DF2": [4.0, 5.7, 6.9], "r²SCAN+rVV10": [3.9, 5.6, 6.8], "optB88-vdW": [2.5, 4.5, 5.9], "RPBE": [4.3, 5.9, 7.1], "range": [1.8, 1.4, 1.2], "range_without_RPBE": [1.5, 1.2, 1.0]}}, "backward": {"rev-vdW-DF2_zero_point_change_to_the_top_eV": -0.09, "rev-vdW-DF2_prefactor_over_the_top_at_300_°C_per_s": "1.3e+14", "log10_rate_constant_per_s": {"rev-vdW-DF2": [4.2, 6.0, 7.3], "r²SCAN+rVV10": [4.6, 6.3, 7.6], "optB88-vdW": [4.1, 5.9, 7.2], "RPBE": [8.6, 9.7, 10.4], "range": [4.5, 3.8, 3.2], "range_without_RPBE": [0.5, 0.4, 0.4]}}}, "in_rev-vdW-DF2": {"apart": {"(Cp)*": "C to 1 Ti (×5)", "cyclo[CCHCHCHCH]*": "C to 1 Si and 1 Ti; C to 1 Ti (×4)", "H*": "H to 1 Si and 1 Ti"}, "along_the_path": {"before": {"eV_against_the_top_on_the_structures_mesh": -0.66, "parting_C9–H10_Å": 1.11, "bonded": "C to 1 Si (×2)"}, "top": {"eV_against_the_top_on_the_structures_mesh": 0.0, "parting_C9–H10_Å": 1.56, "bonded": "C to 1 Si and 1 Ti; H to 1 Ti"}, "after": {"eV_against_the_top_on_the_structures_mesh": -0.56, "parting_C9–H10_Å": 3.15, "bonded": "C to 1 Si and 1 Ti; H to 1 Si and 2 Ti"}}, "at_the_top": {"bonds_to_the_slab_Å": {"C9–Si(s)": [1.87], "C9–Ti(s)": [2.46], "H10–Ti(s)": [1.85]}, "own_bonds_Å": {"C1–C3": 1.37, "C3–C5": 1.44, "C5–C7": 1.38, "C1–C9": 1.49, "C7–C9": 1.46}, "bader_charge_e": -1.1, "bader_charges_e": {"C1": -0.07, "C3": -0.03, "C5": -0.03, "C7": -0.06, "C9": -0.88}, "work_function_eV": {"clean": 4.68, "with_it": 4.61}, "d_band_centre_of_the_bonded_atoms_when_clean_eV": 1.13, "largest_move_of_a_slab_atom_Å": 0.24, "wavenumbers_cm-1": "964i 49 56 133 173 226 312 562 625 696 716 742 804 832 870 892 972 1027 1056 1103 1131 1262 1370 1382 1400 1503 3104 3112 3126 3134", "structure_Å": "C1 0.00 0.00 2.25; H2 0.58 -0.87 1.94; C3 -0.19 0.47 3.52; H4 0.21 0.02 4.43; C5 -1.00 1.66 3.47; H6 -1.33 2.23 4.33; C7 -1.33 1.92 2.16; H8 -1.97 2.72 1.79; C9 -0.70 0.91 1.31; H10 0.67 1.13 0.62; Ti(s) -0.12 1.78 -0.92; Si(s) -1.75 -0.05 0.09"}}, "doubts": ["Some of these results are doubtful; see the notes after them."], "notes_on_the_results": {"doubts": ["(Cp)* moves an atom of the slab by 1.39 Å, so it doesn't simply lie on the face as that was cut.", "cyclo[CCHCHCHCH]* moves an atom of the slab by 1.14 Å, so it doesn't simply lie on the face as that was cut."]}, "run_times": ["a search for a fragment's poses with the learned potential PET-MAD (82 atoms): 547 s on 16 vCPUs (AMD EPYC).", "a search for a step's saddles with the learned potential PET-MAD (82 atoms): 1,068 s on 16 vCPUs (AMD EPYC).", "rev-vdW-DF2 search for a saddle and its ends in our DFT code, with the learned potential PET-MAD choosing the steps, 2 runs (82 atoms): 322 to 897 s each on 16 vCPUs (AMD EPYC).", "rev-vdW-DF2 relaxation of a slab in our DFT code (72 atoms): 25 s on 16 vCPUs (AMD EPYC).", "rev-vdW-DF2 single point on a slab in our DFT code, with a search for lower electronic states, 3 runs (72 to 82 atoms): 14 to 290 s each on 16 vCPUs (AMD EPYC, Intel Xeon).", "r²SCAN+rVV10 single point on a slab in our DFT code, with a search for lower electronic states, 2 runs (72 to 82 atoms): 85 to 117 s each on 16 vCPUs (AMD EPYC).", "optB88-vdW single point on a slab in our DFT code, with a search for lower electronic states, 2 runs (72 to 82 atoms): 27 to 55 s each on 16 vCPUs (AMD EPYC).", "RPBE single point on a slab in our DFT code, with a search for lower electronic states, 2 runs (72 to 82 atoms): 19 to 34 s each on 16 vCPUs (AMD EPYC).", "searches for saddles and their ends with a learned potential, and not DFT (82 atoms): 28 s on one shared H100.", "rev-vdW-DF2 force constants of an adsorbate by finite differences in our DFT code, 2 runs (82 atoms): 333 to 382 s each on 16 vCPUs (AMD EPYC)."]}